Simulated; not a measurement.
{"formula": "Mg14FeZn", "space_group": "Amm2", "property": "magnetic ground state among collinear orders", "method": {"name": "r²SCAN", "program": "dft", "known_error": "On metals of V to Ni other than oxides and halides in our tests, it told rightly whether a magnet has a net moment or is an antiferromagnet in 82 of 96, made strong magnets' net moments 14% too large on average, and gave moments to 13 of 22 that have no magnetic order. Its competing phases and elements may have used any of our builds. Put on one zero, their energies agreed within 0.13 meV per atom in nine of ten, but about one magnetic run in fifty ended in another state."}, "notes": ["The moments are spins alone, and a site's is that within a sphere whose radius is about 0.4 of its atom's shortest bond.", "r²SCAN puts the magnetic metals Cr, Fe and Co too low in energy beside many of their compounds, so one that has been made can seem unstable, most of all where that element is among its competing phases.", "Plain r²SCAN's moments in the antiferromagnetic metals that we tested were about right where the measured ones are large, but 1 to 2 μB too high where those are about 2 μB or less. Plain r²SCAN also gives moments, small or large, to many metals that have no magnetic order."], "caution": "Some of these results are doubtful; see the notes after them.", "structure": {"cell": {"a": 9.998, "b": 6.285, "c": 10.695}, "sites": [["Mg", "2a", 0, 0, 0], ["Mg", "2a", 0, 0, 0.4997], ["Mg", "4c", 0.2525, 0, 0.1694], ["Mg", "4c", 0.2532, 0, 0.6676], ["Mg", "4d", 0, 0.2496, 0.7527], ["Mg", "4e", 0.5, 0.2483, 0.7429], ["Mg", "8f", 0.2673, 0.2482, 0.4236], ["Fe", "2b", 0.5, 0, 0.5045], ["Zn", "2b", 0.5, 0, 0.0023]], "relaxed_in": "r²SCAN", "starting_structure": "a calculated one from the Alexandria database"}, "values": {"magnetic_order": "antiferromagnetic", "kind_of_order_is_decided_in_this_method": true, "net_moment_μB_per_formula_unit": 0.0, "site_moments_μB": {"Fe": [3.11, -3.11]}, "list_of_orders": [{"order": "the ground state's order (spins opposed in none of the Fe–Fe pairs at 6.19 Å and all at 10.02 Å)", "energy_meV_per_magnetic_atom": -19.3}, {"order": "spins opposed in all of the Fe–Fe pairs at 6.19 Å and none at 10.02 Å", "energy_meV_per_magnetic_atom": -2.7}, {"order": "parallel spins", "energy_meV_per_magnetic_atom": 0}, {"order": "spins opposed in all of the Fe–Fe pairs at 6.19 Å and all at 10.02 Å", "energy_meV_per_magnetic_atom": 12.7}]}, "ground_state": {"method": "r²SCAN", "program": "dft", "energy_above_hull_meV_per_atom": 89}, "notes_on_the_results": {"notes": ["By their coarse meshes of k-points, the list's energies can be several meV off.", "Spins are parallel out to 6.29 Å, and opposed in all of the Fe–Fe pairs at 10.00 Å and in none at 10.70 Å. The spins form alternating (100) layers, 10.0 Å apart. With its spins parallel, the net moment is 2.87 μB per formula unit, which counts the spin outside the spheres too.", "This is the lowest state found from seven collinear starts. The list's distances and energies, per Fe, are from rougher runs with fewer k-points, on the structure relaxed from parallel spins. With the two compared states relaxed and with the full k-points, this state lies 10.9 meV per Fe below parallel spins. The list leaves out further states, from +38 up."]}}